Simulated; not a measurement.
{"formula": "RbCdPuBr6", "space_group": "P-31c", "property": "Bader charges", "method": {"name": "r²SCAN+U (U = 1 eV on Pu), with Bader's analysis of the density", "program": "our DFT code", "known_error": "In our tests on over 100 crystals, our DFT code's and VASP's mean charges of an element differed by 0.01 e in the median, and by about 0.3 e at most, in perchlorates, where our DFT code's match a calculation with all the electrons."}, "notes": ["A Bader charge is not an oxidation state: in a salt it's usually smaller, and in an alloy it also counts how the atoms share the space.", "Our own script averages the atoms' charges, and gives any maximum of the density on a bond between two like atoms of a non-metal or metalloid to those atoms.", "The values leave out spin–orbit coupling.", "The remaining notes are on the crystal's structure and ground state.", "With spin–orbit coupling a gap in r²SCAN+U is usually too narrow, so it needn't be nearer the real one than the gap without.", "r²SCAN+U can choose the wrong magnetic order, or give one to a crystal that really has none."], "caution": "The crystal's structure or ground state is in some doubt; see the notes after the results.", "structure": {"cell": {"a": 7.36, "c": 15.017}, "sites": [["Rb", "2b", 0, 0, 0], ["Cd", "2c", "1/3", "2/3", 0.25], ["Pu", "2d", "2/3", "1/3", 0.25], ["Br", "12i", 0.0104, 0.3744, 0.1416]], "relaxed_in": "r²SCAN+U (U = 1 eV on Pu)", "starting_structure": "a calculated one from the Alexandria database"}, "values": {"mean_charges_e": {"Rb": 0.88, "Cd": 1.11, "Pu": 1.97, "Br": -0.66}, "mean_basin_volumes_Å3": {"Rb": 30.6, "Cd": 17.2, "Pu": 21.7, "Br": 42.3}}, "ground_state": {"method": "r²SCAN+U", "program": "our DFT code", "energy_above_hull_meV_per_atom": 23, "magnetic_order": "ferromagnetic", "kind_of_order_is_decided_in_this_method": false}, "notes_on_the_results": {"notes": ["The basins leave out 8% of the cell, where the density is under 0.001 electrons per bohr³.", "The remaining notes are on the crystal's structure and ground state.", "The ground state's moments on plutonium are the spins alone, without the orbital moments that spin–orbit coupling brings. The real moments on plutonium, and their order, may be quite different, or they may vanish.", "The magnetic order is undecided, since the lowest states are too close to rank with confidence. The spins lie 7.4 Å or more apart and hardly couple, so they would be paramagnetic at all but the lowest temperatures.", "An order of the f orbitals shifts atoms by up to 0.03 Å, which is averaged out in the structure that is given."]}, "run_times": {"this_property": ["Our DFT code, r²SCAN+U single point with Bader charges (18 atoms, 60 k-points, spin-polarised): 2.4 min on 16 vCPUs (Intel Xeon)."]}}